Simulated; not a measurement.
{"material": "amorphous Si₀.₈Hf₀.₂O₂ on Si", "family": "amorphous insulators on silicon, germanium and other cubic channels", "design": {"channel": "Si", "host": "Si", "guest": "Hf", "share": 0.2, "nitrogen": 0}, "what": "one cell of amorphous Si₀.₈Hf₀.₂O₂", "formula": "Hf7O70Si28", "method": "Quenched from the melt with the learned potential PET-MAD, which also gave the vibrations, and relaxed with its cell in r²SCAN (our DFT code). The gap with vibrations is from one snapshot, so its difference from the gap at rest is noisy. A gap is at Γ. It passes over one filled level for every 20 anions, and up to as many empty ones that are spread over fewer than ten atoms. The optical permittivity is from r²SCAN in VASP.", "check_against_measurements": {"summary": "This method failed its check, against internal photoemission from one group on 12 channels and photoemission from seven groups on silicon. Between channels, a change in the insulator's conduction edge over the channel's valence edge was 0.68 eV off (root mean square), where 0.5 was allowed and predicting no change gives 0.70. A change of insulator was 0.69 eV off for electrons, against 0.64, and 0.87 for holes, against 0.92. Without silica, both were about twice as far off as predicting no change. Against internal photoemission, the conduction edges of insulators other than silica lay 0.5 eV too low on silicon, on average, and 0.5 eV too high on germanium. Barriers for holes were 0.7 eV too high on average, and Al₂O₃'s and HfO₂'s on silicon 0.9 to 2.3 eV too high. Nine of the alloy channels weren't compared, SiGe among them. The channel's gap, which the barrier for electrons subtracts, is unchecked, as are the density, the permittivity and the bonds.", "properties": {}}, "caveats": ["By our own rule, a cell is partly crystallised if its cations' strongest Bragg peak is over half a perfect crystal's. Glassy ones have 0.15 to 0.4 of it, and some lie between.", "The hybrid's gaps of these glasses can miss those of real films by about 2 eV either way. Silica's is 9.9 eV against a measured 8.9 (Afanas'ev and Stesmans, 2000)."], "quench_ps": 13.8, "partly_crystallised": false, "density_g_cm3": 3.363, "optical_permittivity_zz": 2.388, "gap_ev": {"r2scan": 6.024, "hse06": 6.934, "dielectric_dependent_pbe0": 9.42, "dielectric_dependent_pbe0_with_vibrations": 9.069}, "cations": {"Hf": {"anions_around": 5.429, "median_bond_angstrom": 2.01}, "Si": {"anions_around": 4.0, "median_bond_angstrom": 1.621}}, "largest_force_left_ev_angstrom": 0.024, "structure_from_learned_potential": {"lattice_angstrom": [[11.713, 0.0, 0.0], [0.0, 11.713, 0.0], [0.0, 0.0, 11.713]], "sites_fractional": [["O", 0.2054, 0.2353, 0.0732], ["Si", 0.1983, 0.9066, 0.8524], ["Si", 0.9829, 0.972, 0.0064], ["O", 0.6851, 0.7873, 0.6795], ["Hf", 0.4515, 0.3802, 0.2502], ["O", 0.0846, 0.5717, 0.8812], ["O", 0.5504, 0.3113, 0.1088], ["Hf", 0.6748, 0.968, 0.3366], ["O", 0.8939, 0.8702, 0.0395], ["O", 0.5598, 0.539, 0.7815], ["Si", 0.9021, 0.0921, 0.785], ["O", 0.4207, 0.3519, 0.7621], ["O", 0.8102, 0.6293, 0.2339], ["Si", 0.4318, 0.8322, 0.9805], ["O", 0.0988, 0.9315, 0.945], ["O", 0.2446, 0.6627, 0.1836], ["O", 0.1272, 0.4409, 0.0499], ["O", 0.2915, 0.5711, 0.9753], ["O", 0.8104, 0.1952, 0.7862], ["Si", 0.3426, 0.6161, 0.0973], ["O", 0.7719, 0.3275, 0.1258], ["O", 0.6032, 0.6696, 0.2662], ["Si", 0.1941, 0.5368, 0.5586], ["O", 0.1523, 0.3612, 0.2528], ["O", 0.4836, 0.937, 0.0487], ["O", 0.5024, 0.2328, 0.3947], ["O", 0.0273, 0.1333, 0.7396], ["Si", 0.2053, 0.3664, 0.3798], ["O", 0.5606, 0.0056, 0.4805], ["O", 0.8652, 0.2142, 0.2939], ["O", 0.693, 0.8124, 0.4373], ["Si", 0.6928, 0.6445, 0.1626], ["Si", 0.2856, 0.3548, 0.7357], ["Si", 0.4484, 0.9383, 0.4349], ["O", 0.0914, 0.592, 0.6299], ["O", 0.3711, 0.2059, 0.2258], ["O", 0.2785, 0.6385, 0.5113], ["O", 0.6168, 0.1266, 0.8931], ["Si", 0.4541, 0.133, 0.3138], ["O", 0.369, 0.8518, 0.505], ["Si", 0.3025, 0.1469, 0.1102], ["O", 0.7769, 0.8856, 0.2368], ["O", 0.9231, 0.7872, 0.6034], ["O", 0.7682, 0.256, 0.4875], ["O", 0.5221, 0.7942, 0.8838], ["O", 0.1091, 0.0444, 0.3408], ["Si", 0.8546, 0.1699, 0.4251], ["Hf", 0.0238, 0.7161, 0.7176], ["O", 0.2675, 0.4493, 0.6367], ["O", 0.2321, 0.2325, 0.7011], ["Si", 0.159, 0.1145, 0.6996], ["Si", 0.1854, 0.493, 0.9366], ["O", 0.9229, 0.439, 0.246], ["O", 0.8484, 0.9933, 0.7021], ["Si", 0.1106, 0.1267, 0.4525], ["Si", 0.1216, 0.7225, 0.1752], ["O", 0.187, 0.2395, 0.4323], ["Si", 0.887, 0.3127, 0.199], ["O", 0.1409, 0.4636, 0.4539], ["O", 0.6392, 0.3349, 0.8127], ["Si", 0.5463, 0.4088, 0.7422], ["Si", 0.3876, 0.7165, 0.5389], ["O", 0.9185, 0.0553, 0.918], ["O", 0.1578, 0.067, 0.568], ["O", 0.245, 0.0315, 0.1594], ["Si", 0.6717, 0.2014, 0.7934], ["Si", 0.7682, 0.8757, 0.0983], ["O", 0.2231, 0.0235, 0.7815], ["O", 0.0223, 0.0265, 0.1291], ["Hf", 0.5619, 0.085, 0.0433], ["O", 0.663, 0.5268, 0.0945], ["O", 0.6178, 0.1626, 0.6703], ["Si", 0.5844, 0.7422, 0.3792], ["Hf", 0.7887, 0.8794, 0.5929], ["O", 0.082, 0.724, 0.042], ["Hf", 0.6087, 0.2524, 0.532], ["Si", 0.9256, 0.5677, 0.1944], ["Si", 0.9968, 0.6472, 0.9635], ["O", 0.4218, 0.7237, 0.0669], ["O", 0.4049, 0.5111, 0.1597], ["O", 0.7956, 0.0402, 0.4343], ["O", 0.7045, 0.9908, 0.0632], ["Si", 0.6541, 0.3961, 0.1469], ["O", 0.1266, 0.8503, 0.2266], ["O", 0.9242, 0.5705, 0.0535], ["Si", 0.1248, 0.9883, 0.2149], ["O", 0.5139, 0.8586, 0.3342], ["O", 0.5729, 0.3955, 0.605], ["O", 0.3983, 0.1375, 0.0179], ["O", 0.032, 0.641, 0.2428], ["Hf", 0.5608, 0.7036, 0.7557], ["O", 0.3101, 0.8613, 0.9187], ["O", 0.3379, 0.3988, 0.3738], ["O", 0.6135, 0.418, 0.2806], ["O", 0.7041, 0.7524, 0.0757], ["O", 0.9795, 0.1639, 0.4798], ["O", 0.9916, 0.2734, 0.1187], ["O", 0.9292, 0.7081, 0.8606], ["Si", 0.1183, 0.327, 0.1251], ["O", 0.5634, 0.078, 0.2437], ["O", 0.2193, 0.3944, 0.8499], ["O", 0.1493, 0.8136, 0.7618], ["O", 0.4194, 0.714, 0.6709], ["O", 0.3737, 0.036, 0.3715], ["O", 0.5023, 0.6757, 0.4673]]}, "structure_after_r2scan": {"lattice_angstrom": [[11.715, -0.351, -0.255], [-0.351, 11.494, -0.023], [-0.255, -0.023, 11.586]], "sites_fractional": [["O", 0.1894, 0.2197, 0.0677], ["Si", 0.1901, 0.9067, 0.8567], ["Si", 0.983, 0.9781, 0.0039], ["O", 0.6792, 0.8158, 0.6807], ["Hf", 0.4522, 0.3858, 0.2551], ["O", 0.0733, 0.5625, 0.8789], ["O", 0.5389, 0.3032, 0.1048], ["Hf", 0.6859, 0.9715, 0.3099], ["O", 0.8748, 0.8862, 0.025], ["O", 0.6038, 0.5441, 0.7607], ["Si", 0.9149, 0.1124, 0.7826], ["O", 0.4301, 0.3817, 0.769], ["O", 0.8058, 0.6206, 0.2275], ["Si", 0.4272, 0.8325, 0.9798], ["O", 0.0931, 0.9265, 0.9492], ["O", 0.2399, 0.6552, 0.1901], ["O", 0.125, 0.4288, 0.0439], ["O", 0.2821, 0.5812, 0.9765], ["O", 0.823, 0.2115, 0.7905], ["Si", 0.3375, 0.62, 0.1033], ["O", 0.7591, 0.3209, 0.1157], ["O", 0.601, 0.6709, 0.258], ["Si", 0.1886, 0.541, 0.554], ["O", 0.1491, 0.3471, 0.25], ["O", 0.4931, 0.9458, 0.0333], ["O", 0.4994, 0.2443, 0.3963], ["O", 0.0398, 0.1627, 0.7416], ["Si", 0.2088, 0.3681, 0.3775], ["O", 0.575, 0.0284, 0.4741], ["O", 0.8438, 0.2003, 0.2879], ["O", 0.6911, 0.8165, 0.4351], ["Si", 0.6872, 0.642, 0.1566], ["Si", 0.2956, 0.3688, 0.7348], ["Si", 0.4629, 0.9454, 0.4324], ["O", 0.0857, 0.5889, 0.6231], ["O", 0.3628, 0.2106, 0.225], ["O", 0.2697, 0.6494, 0.5044], ["O", 0.6482, 0.1303, 0.9198], ["Si", 0.45, 0.1398, 0.3132], ["O", 0.3934, 0.8557, 0.5115], ["Si", 0.2947, 0.1439, 0.1066], ["O", 0.7981, 0.8683, 0.2475], ["O", 0.9119, 0.7825, 0.6074], ["O", 0.7711, 0.2411, 0.4943], ["O", 0.5062, 0.7775, 0.8865], ["O", 0.1133, 0.0417, 0.3452], ["Si", 0.8569, 0.1661, 0.4249], ["Hf", 0.0117, 0.7028, 0.7164], ["O", 0.2686, 0.46, 0.6335], ["O", 0.2545, 0.2363, 0.6997], ["Si", 0.1643, 0.1244, 0.7042], ["Si", 0.1794, 0.4909, 0.933], ["O", 0.913, 0.4272, 0.2519], ["O", 0.8635, 0.0112, 0.6935], ["Si", 0.1153, 0.13, 0.4541], ["Si", 0.1187, 0.7135, 0.1809], ["O", 0.2036, 0.2406, 0.4375], ["Si", 0.8739, 0.3018, 0.1939], ["O", 0.1381, 0.4602, 0.4465], ["O", 0.644, 0.334, 0.824], ["Si", 0.5637, 0.4093, 0.7391], ["Si", 0.3928, 0.714, 0.5326], ["O", 0.9352, 0.0726, 0.9164], ["O", 0.1504, 0.0679, 0.5742], ["O", 0.2456, 0.0231, 0.1615], ["Si", 0.6852, 0.2028, 0.8079], ["Si", 0.7695, 0.8779, 0.1095], ["O", 0.2161, 0.0292, 0.7908], ["O", 0.0233, 0.0216, 0.1343], ["Hf", 0.5562, 0.1044, 0.0538], ["O", 0.6526, 0.5245, 0.0799], ["O", 0.6235, 0.1457, 0.6903], ["Si", 0.5819, 0.7437, 0.3716], ["Hf", 0.7932, 0.8894, 0.5859], ["O", 0.072, 0.7168, 0.0466], ["Hf", 0.6125, 0.2186, 0.5384], ["Si", 0.9178, 0.5564, 0.196], ["Si", 0.9875, 0.6324, 0.963], ["O", 0.4153, 0.7371, 0.0828], ["O", 0.4031, 0.5125, 0.1569], ["O", 0.8065, 0.0289, 0.4333], ["O", 0.6977, 0.9964, 0.1249], ["Si", 0.6474, 0.3936, 0.1377], ["O", 0.126, 0.8426, 0.2358], ["O", 0.9178, 0.5506, 0.0536], ["Si", 0.1264, 0.9818, 0.2206], ["O", 0.5194, 0.8667, 0.3274], ["O", 0.5799, 0.3671, 0.6067], ["O", 0.3898, 0.1366, 0.0163], ["O", 0.0286, 0.6303, 0.2492], ["Hf", 0.5723, 0.7083, 0.7575], ["O", 0.3028, 0.8617, 0.922], ["O", 0.3397, 0.4149, 0.371], ["O", 0.6195, 0.4228, 0.2723], ["O", 0.698, 0.7551, 0.0726], ["O", 0.9885, 0.1784, 0.4669], ["O", 0.9765, 0.2647, 0.1157], ["O", 0.9179, 0.6932, 0.8597], ["Si", 0.1088, 0.3138, 0.1201], ["O", 0.5554, 0.0913, 0.2427], ["O", 0.2212, 0.3992, 0.8441], ["O", 0.1364, 0.8115, 0.7632], ["O", 0.4327, 0.6943, 0.6632], ["O", 0.3766, 0.0343, 0.3725], ["O", 0.4926, 0.6713, 0.4491]]}, "run_times": ["r²SCAN and HSE06 on the channel's crystal in our DFT code (8 atoms): 26 s on 16 vCPUs (Intel Xeon).", "melt, quench and vibrations of the glass with PET-MAD, 6 runs (105 atoms): 878 to 936 s each on 4 vCPUs (Intel Xeon).", "r²SCAN relaxation of the glass in our DFT code, 6 runs (105 atoms): 92 to 231 s each on 16 vCPUs (AMD EPYC, Intel Xeon).", "levels of the glass in our DFT code, once with HSE06 and twice with dielectric-dependent PBE0, 6 runs (105 atoms): 227 to 608 s each on 16 vCPUs (AMD EPYC, Intel Xeon).", "melt and quench of the insulator on the channel with PET-MAD, 10 runs (224 atoms): 897 to 1,647 s each on 16 vCPUs (AMD EPYC).", "r²SCAN relaxation of the stack in our DFT code, 10 runs (224 atoms): 97 to 243 s each on 16 vCPUs (AMD EPYC, Intel Xeon)."]}